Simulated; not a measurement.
{"formula": "TlSbP2S6", "space_group": "P2_1", "property": "point defect", "of": {"defect": "O on S's site", "site": ["S", "2a", 0.3309, 0.4247, 0.0003]}, "method": {"name": "r²SCAN+rVV10 supercell at one k-point, searched from several starting structures in PBEsol, corrected for its size, and set against HSE06's band edges", "program": "VASP 6.6.1, with our DFT code for the band edges and the permittivity, and pydefect 0.10.1 for the correction", "known_error": "This sort of defect wasn't checked systematically, but donors' levels deeper than 0.1 eV were 0.4 eV from measured ones on average, and anion vacancies' 0.6 eV, and localised holes were up to 0.8 eV too deep; formation energies were 0.5 eV off for Schottky and Frenkel pairs, nearly all in halides, and a like calculation of neutral oxygen vacancies was 0.8 eV off."}, "notes": ["O₂ is taken as no richer than at 1000 K and 1 bar, and all else is at 0 K.", "The remaining notes are on the crystal's structure and ground state.", "The gap in r²SCAN+rVV10 is typically 20 to 30% too narrow, by our tests."], "caution": "Some of these results are doubtful; see the notes after them.", "structure": {"cell": {"a": 6.592, "b": 7.667, "c": 9.597, "beta": 91.13}, "sites": [["Tl", "2a", 0.1898, 0, 0.006], ["Sb", "2a", 0.3159, 0.7119, 0.4834], ["P", "2a", 0.1939, 0.2917, 0.3259], ["P", "2a", 0.3002, 0.5106, 0.1916], ["S", "2a", 0.0707, 0.7062, 0.7529], ["S", "2a", 0.0897, 0.6964, 0.2291], ["S", "2a", 0.1683, 0.4069, 0.5206], ["S", "2a", 0.3309, 0.4247, 0.0003], ["S", "2a", 0.4123, 0.1014, 0.3245], ["S", "2a", 0.441, 0.0863, 0.6991]], "relaxed_in": "r²SCAN+rVV10", "starting_structure": "a calculated one from the Materials Project"}, "values": {"host_band_gap_eV": 2.63, "stable_charges": [1, 0], "further_charges_may_be_stable": true, "transition_levels": [{"charges": "+1/0", "above_valence_band_eV": 0.13, "below_conduction_band_eV": 2.5}], "formation_energy_with_fermi_level_at_valence_band_top_eV": {"+1": 0.3, "0": 0.43}, "formation_energy_with_fermi_level_in_mid_gap_eV": 0.43, "growth_for_these_energies": {"favours_the_defect": "most", "chemical_potentials_from_elements_at_0_K_eV": {"O": -3.11, "S": -0.52}, "in_equilibrium_with": ["elemental P", "solid Sb₂S₃ from the Materials Project", "solid Sb₂P₄O₁₃ (structure by analogy)", "solid TlPO₃ from the Materials Project"]}, "unpaired_electrons": {"+1": 1, "0": 0}}, "ground_state": {"method": "r²SCAN+rVV10", "program": "our DFT code", "energy_above_hull_meV_per_atom": 0, "magnetic_order": "none"}, "notes_on_the_results": {"notes": ["Charges from +2 to −4 were calculated, in a supercell of 60 atoms whose images lie 10.1 Å apart. There, at one mean-value k-point, away from Γ, VASP relaxed 29 defect structures with PBEsol, and then, with r²SCAN+rVV10, the best at each charge that the defect held. A relaxation stops, often at its first step in the second functional, once it is predicted to gain under 4 meV more in the first or 8 meV in the second, and that gain is counted. One that runs out of steps may have up to 50 meV left. The size correction (after Kumagai and Oba) uses a static permittivity of 13 to 24 by axis. Of three sites it is on the one that is lowest at a charge of 0, by 0.06 and 0.08 eV in PBEsol. Its other charges were started only there, and on another site its levels may differ. Of the six sites that S has, only three were calculated.", "Aligned by the mean electrostatic potential, HSE06's valence-band top lies 0.26 eV below r²SCAN+rVV10's, and its conduction-band bottom 0.22 eV above r²SCAN+rVV10's, whose gap is 2.15 eV with the supercell's settings. These values leave out spin–orbit coupling, which narrows the ground state's gap by 0.06 eV. Unless it is said below, a deep level stays put while those edges move, so its depth changes by that edge's shift.", "At the level (+1/0) the hole is localised on and around one Tl (one with 8 S neighbours). Its energy is taken from the orbital that it empties, in the distorted cell with that orbital filled, since r²SCAN would spread it out, and moves with the valence-band top from r²SCAN to HSE06. In our tests holes that spread this far over their neighbours came out 0.2 to 0.3 eV too deep in a cell of the usual size.", "At a charge of 0, it has 1 P at 1.50 Å, where S had 1 P at 1.96 Å, and lies 0.5 Å off the site. At a charge of −2, it has 1 P at 1.53 Å, where S had 1 P at 1.96 Å, and lies 1.1 Å off the site, and one P atom has moved 0.9 Å towards the defect's site. At a charge of −3, with one unpaired electron and 64% of the atoms' spin on one Sb, it has 1 P at 1.53 Å, where S had 1 P at 1.96 Å, and lies 1.1 Å off the site, and one P atom has moved 0.8 Å towards the defect's site. At a charge of +1 the defect has the localised hole. 27% of its orbital is on one Tl, with 40% in all on three S nearby. The Tl's 8 bonds to S, of 3.21 to 3.48 Å, change by between −0.32 and +0.10 Å.", "At a charge of −4 it or the atoms near it can rearrange, but the best such structure that was found misses being stable by 0.39 eV where it comes nearest: it has 1 P at 1.53 Å, where S had 1 P at 1.96 Å, and lies 1.0 Å off the site, and one P atom has moved 0.9 Å towards the defect's site.", "The following capture's numbers are only for information, and aren't settled, since the energy of one of its two charges isn't. At a charge of −2 the defect can capture a hole from the valence-band top, which frees 2.08 eV. The atoms then move, by 14.4 amu^½ Å in mass-weighted distance, and give 1.46 eV to phonons, so the emission peaks at 0.62 eV. Of that relaxation, 0.16 eV is the correction for the cell's size, mostly for the ions' polarisation beyond it. The motion and its forces are only those within the cell. By the forces that set off that motion, the phonons' mean energy is 19 meV, and so the Huang–Rhys factor is 77. That makes the band 0.39 eV wide at half its height in the cold, and 0.66 eV at 300 K. The two states' parabolas cross 0.06 eV up, which is the classical barrier to capture without light. Any error in HSE06's gap passes into these energies. This capture is at the level (−1/−2), 2.08 eV above the valence-band top and 0.55 eV below the conduction-band bottom. That isn't among the levels above, since the state at a charge of −1 misses being stable by 0.06 eV where it comes nearest. In that state, with one unpaired electron and 63% of the atoms' spin on one Sb, it has 1 P at 1.50 Å, where S had 1 P at 1.96 Å, and lies 0.5 Å off the site.", "At a charge of −4 at least one starting structure didn't settle, or rearranged the whole cell, and is left out.", "At a charge of −2, but for the move of the conduction-band bottom to HSE06's, electrons are bound hardly more deeply than in the perfect crystal, if at all, and may lie on the host. So that charge isn't counted. Whether a charge more negative than 0 is stable isn't known, since that turns on an energy that this method can't give.", "These numbers aren't settled, and are only for information. With the Fermi level at the valence-band top, the formation energy came out at 2.63 eV at a charge of −1, 4.71 eV at −2, 6.94 eV at −3 and 9.96 eV at −4. Counted from the valence-band top, the runs put the level (0/−2) at 2.14 eV and the level (−2/−3) at 2.22 eV.", "With the Fermi level at the valence-band top, the formation energy is 1.69 eV at a charge of +2. By these runs that charge is never stable, and in a larger cell the defect may not keep it.", "At a charge of +1 the hole is no deeper than so loose a carrier can come out too deep, so it may not be localised at all. An electron that might trap itself beside it wasn't sought. Only the nearest neighbours are listed, so longer bonds may be left out. In such a compound of Tl, HSE06's gap may be too wide as well as too narrow, and the levels' depths err with it. The edges' error also passes into the formation energies of charged states, and of those with a shallow or localised carrier."]}, "run_times": {"this_property": ["Our DFT code, r²SCAN single point (20 atoms, 24 k-points): 18 s on 4 vCPUs (AMD EPYC).", "Our DFT code, r²SCAN single point (20 atoms, 80 k-points): 13 s on 16 vCPUs (AMD EPYC).", "Our DFT code, r²SCAN single point with band energies, 3 runs (20 atoms, 24 k-points): from 12 s (bands at 20 k-points) to 23 s (bands at 74 k-points) on 16 vCPUs (AMD EPYC), summing to 51 s.", "Our DFT code, HSE06 single point with band energies (20 atoms, 24 k-points, bands at 3 k-points): 1.8 min on 32 vCPUs (Intel Xeon).", "Our DFT code, r²SCAN single point with band energies (20 atoms, 36 k-points, bands at 4 k-points): 36 s on 4 vCPUs (Intel Xeon).", "Our DFT code, r²SCAN DFPT Γ-point phonons, permittivity and Born charges with their ground state (20 atoms, 36 k-points, further k-points of its own for the field's response): 67 s on 16 vCPUs (AMD EPYC).", "pydefect, finite-size charge corrections, 46 runs: 1 to 5 s each on 4 vCPUs (AMD EPYC), summing to 1.9 min.", "Its runs, timed or not, include those on the perfect crystal, and any on an element, but not those behind its hull of competing phases."]}}